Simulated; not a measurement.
{"formula": "Be2C", "space_group": "Fm-3m", "property": "relaxed structure and ground state", "method": {"name": "PBE", "program": "dft", "in_general": "The crystal is relaxed with density functional theory in a plane-wave PAW code, using PBE, a GGA functional, with spin. DFT starts from a learned potential's guess (PET-MAD or PET-OMat) where that lies near the starting structure, and from the starting structure too where the guess goes far. A few collinear magnetic orders are tried wherever a moment survives, and the relaxation keeps the starting symmetry unless such an order lowers it. All this is at 0 K, for perfectly ordered crystals, without zero-point energy, spin–orbit coupling, a Hubbard U or long-range dispersion forces."}, "structure": {"cell": {"a": 4.328}, "sites": [["Be", "8c", 0.25, 0.25, 0.25], ["C", "4a", 0, 0, 0]], "relaxed_in": "PBE", "starting_structure": "a measured one from the Crystallography Open Database", "before_relaxation": {"space_group": "Fm-3m", "cell": {"a": 4.33}, "sites": [["Be", "8c", 0.25, 0.25, 0.25], ["C", "4a", 0, 0, 0]]}}, "values": {"volume_Å3_per_atom": 6.76, "density_g_per_cm3": 2.46, "formation_energy_eV_per_atom": -0.233, "band_gap_eV": 1.17, "least_direct_gap_eV": 4.14, "magnetic_order": "none"}, "measured": ["Measured at an unlisted temperature: a = 4.330 Å (Wyckoff, Crystal Structures, volume 1, 1963; COD 9009053). The relaxed volume is 0.1% smaller."], "notes_on_the_results": {"notes": ["Relaxed Be₂C: space group Fm-3m, 3 atoms in the primitive cell, 6.76 Å³ per atom, 2.46 g/cm³", "Neighbours: Be has 4 C at 1.87 Å [BeC₄ tetrahedron]. C has 8 Be at 1.87 Å [CBe₈ cube]. The shortest Be–Be distance is 2.16 Å.", "Formation energy: −0.233 eV per atom, from hcp Be (space group P6_3/mmc) and graphite (space group P6_3/mmc).", "Magnetism: no moments survive from a start with parallel spins.", "Band gap (PBE): 1.17 eV, indirect, from Γ to X. The least direct gap is 4.14 eV, at Γ."]}, "run_times": {"this_calculation": ["PBE single point, 2 runs (3 atoms): 1 s (432 k-points, spin-polarised) and 1 s (12×12×12 k-mesh) on 4 vCPUs (AMD EPYC).", "PBE relaxation (3 atoms, 432 k-points, 4 steps): 1 s on 4 vCPUs (AMD EPYC).", "PBE single point with band energies, 4 runs (3 atoms, 432 k-points): from 1 s (bands at 108 k-points) to 1 s (bands at 11 k-points) on 4 vCPUs, summing to 4 s.", "Together these used 28 vCPU-seconds."]}}